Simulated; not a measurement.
{"formula": "WAlGe", "space_group": "F222", "property": "plasma frequency and Fermi velocity", "method": {"name": "r²SCAN", "program": "The DFT code and BoltzTraP2 26.3.1", "known_error": "In our tests on 28 metals, its plasma frequencies missed the measured ones by 13% in the median and were mostly too high, most of all in the magnets Fe and FeSn, at 1.7 and 2.6 times the measured."}, "notes": ["BoltzTraP2 interpolated the bands from 428 irreducible k-points. The sums over the Fermi surface are at 300 K, without spin–orbit coupling. The plasma frequency is Drude's, unscreened. All electrons are taken to have one mean free path λ, which isn't calculated. Correlations that make electrons heavier are left out."], "caution": "The crystal's structure or ground state is in some doubt; see the notes after the results.", "values": {"plasma_frequency_eV": 3.34, "rms_fermi_velocity_1e5_m_per_s": 3.89, "resistivity_times_mean_free_path_1e-16_ohm_m2": 17.8, "lowest_plasma_frequency_eV": 3.1, "highest_plasma_frequency_eV": 3.54, "resistivity_times_mean_free_path_along_best_axis_1e-16_ohm_m2": 16.0, "resistivity_times_mean_free_path_along_worst_axis_1e-16_ohm_m2": 19.9}, "structure": {"cell": {"a": 4.829, "b": 8.436, "c": 8.824}, "sites": [["W", "4a", 0, 0, 0], ["W", "4c", 0.25, 0.25, 0.25], ["Al", "8f", 0, 0.3373, 0], ["Ge", "8i", 0.25, 0.5893, 0.25]], "relaxed_in": "r²SCAN", "starting_structure": "a calculated one from the Alexandria database"}, "ground_state": {"method": "r²SCAN", "program": "dft", "energy_above_hull_meV_per_atom": 57, "magnetic_order": "none"}, "notes_on_the_results": {"notes": ["The plasma frequency is 3.54 eV along a, 3.37 along b and 3.10 along c, with a root mean square of 3.34. On their own k-mesh, these sums have 0.42 states per eV and atom at the Fermi level.", "The resistivity times λ is 16.0 × 10⁻¹⁶ Ω m² along a, 18.0 along b and 19.9 along c, with a harmonic mean of 17.8.", "The remaining notes are on the crystal's structure and ground state.", "Another structure of this formula, one built by analogy with a form of MoAlGe, in space group P3_212, lies 37 meV per atom below the crystal."]}, "run_times": {"this_property": ["r²SCAN single point with band energies, 2 runs (6 atoms, 8×8×8 k-mesh): 17 s (bands at 160 k-points) and 27 s (bands at 320 k-points) on 4 vCPUs (AMD EPYC).", "r²SCAN single point with band energies (6 atoms, 8×8×8 k-mesh, bands at 428 k-points): 7 s on 16 vCPUs (AMD EPYC).", "BoltzTraP2, band interpolation and Boltzmann transport, 2 runs (6 atoms, 2 bands): 4 s (428 irreducible k-points) and 6 s (160 irreducible k-points) on 4 vCPUs (Intel Xeon).", "Together these used 5.5 vCPU-minutes."]}}